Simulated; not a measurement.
{"what": "The passage of one Y atom through monolayer 1T-SnS₂ with two S vacancies, one in each face and as close as they can be.", "series": ["Metals through monolayer 1T-SnS₂ with two S vacancies, one in each face and as close as they can be (the metal changes)", "Y through openings in monolayer 1T-SnS₂ (the opening changes)", "Y through sheets with two chalcogen vacancies, one in each face and as close as they can be (the sheet changes)"], "method": "Plane-wave PAW DFT in our DFT code, with a smooth cutoff about 330 eV, Gaussian smearing of 0.01 eV, a dipole correction and a search for lower electronic states at each minimum and top. Structures, and every value that names no other method, are from r²SCAN+rVV10 on Γ alone, at its own lattice constant. The values of HSE06+rVV10, rev-vdW-DF2, RPBE are single points at those structures, and not their own minima or saddles. HSE06's rVV10 has our DFT code's own fitted damping. RPBE has no dispersion. Each value under energies includes the change that r²SCAN+rVV10 gave on a Γ-centred 3×3 k-mesh. The periodic cell is neutral, with one guest, and the sheet free-standing, with no substrate, metal film or field. Energies are static, with no zero-point or thermal terms, and with collinear spin and no spin–orbit coupling.", "search": "The learned potential PET-MAD-S 1.6 proposed the structures: it dropped the atom on up to ten spots of each face (or of one, where they're alike) and put it at 16 random places in the sheet, all within 3.4 Å of the defect's middle, and relaxed 9 ways through, of which 3 had their minima relaxed in DFT. The minima and tops given here were then relaxed in r²SCAN+rVV10, with every atom free and the cell fixed, the tops by a climbing elastic band. The atom was also dropped into the widest channel in r²SCAN+rVV10 itself. The path is the lowest over all those hops, which may be joined through copies by symmetry. Hops that looked far lower than the highest weren't climbed. No path was tried on which the atom stays behind in place of one of the sheet's, so a lower route may exist. The landings and the path were chosen on the coarser k-mesh. In choosing the deepest minimum, one more within 0.15 eV of the lowest was also compared on the finer one.", "lab_check": "The barriers are unchecked, as we found no measured one for a metal's passage through a known opening. Against related measurements, mostly on supported sheets or bulk crystals, r²SCAN+rVV10 missed two of our marks. Taking a top under the free atom's energy plus 0.3 eV as passable, it gave 4 of 5 reported outcomes (3 of them inferred with DFT's help), but not the only one that was blocked, Au at bilayer silica. For K on graphene it gave a binding 46% (0.46 eV) stronger, and a height just over 7% lower, than those on graphite, against marks of 25% and 7%. It met our marks on 6 bond lengths in graphene's holes (1.2% off on average; 4 are EXAFS fits of N-doped carbon powders) and on adatoms' sites and magnetism (5 of 6 right, but not Co's site).", "known_errors": "The search can miss a lower path or minimum. A second one, with other random starts and twice the effort, moved 5 of 58 random cases' barriers by over 0.1 eV: one down by 0.4 eV (53%), and four up by 8 to 14%. Another learned potential led DFT to a barrier over 0.1 eV lower in 2 of 27 (by 4 to 5%), and to such a deeper minimum in 1 of 28 (by 7% of its binding). Cells about twice as large moved 10 barriers by 0.05 eV on average (1.5% of their mean, but 45% of the smallest), and their binding energies by up to 7%, though the cases that depend most on the k-mesh weren't among them. In 4 cases VASP, on the same structures, differed by up to 0.02 eV in the barrier (at most 8%) and up to 0.13 eV in the binding energy (29% of that one).", "definitions": "A minimum counts if the guest has pulled none of the sheet's atoms from its place and lies within 4.2 Å of the defect's axis, or else only where no other was found. A landing is the lowest such one that an atom dropped from that side relaxed into, which can lie within the sheet, or at which the proposed paths stopped at over 2.0 Å from the middle on that side, if the way from there has the same top. A barrier is the path's top over that landing, so it leaves out the energy to get away again afterwards. The binding energy is the free atom's and the empty sheet's, less that of the deepest minimum that counts, which needn't lie on the path. A height is over the sheet's middle plane, as that lies about the atom. The solid metal is hcp Y. An atom is out of its place if it has lost over half of its bonds or, except at a landing, if the guest has taken its site. Such exchanges weren't searched for, and can lie much deeper.", "empty_sheet": {"cell": "Sn16S30", "unstrained_lattice_constant_A": 3.655, "faces_are_alike": true, "widest_straight_channel_radius_to_the_nuclei_A": 2.09, "cell_moment_muB": {"r²SCAN+rVV10": 0.0, "HSE06+rVV10": 0.0, "rev-vdW-DF2": 0.0, "RPBE": 0.0}, "highest_filled_and_lowest_empty_level_from_the_upper_vacuum_eV": {"r²SCAN+rVV10": [-6.17, -5.03], "HSE06+rVV10": [-6.42, -4.85]}, "about": "This is the lowest form that was found from starts near the plain cut. One whose atoms have hopped to other sites could be lower.", "largest_move_as_the_opening_relaxed_A": 0.64}, "free_atom_moment_muB": {"r²SCAN+rVV10": 1.0, "HSE06+rVV10": 1.0, "rev-vdW-DF2": 1.0, "RPBE": 1.0}, "outcome": "A trap lies on the path, out of which the atom has to climb about 2.6 eV in r²SCAN+rVV10, more than the barrier from above.", "energies": {"barrier_from_above_eV": {"r²SCAN+rVV10": 1.34, "HSE06+rVV10": 1.43, "rev-vdW-DF2": 1.03, "RPBE": 0.73}, "binding_energy_eV": {"r²SCAN+rVV10": 6.54, "HSE06+rVV10": 6.61, "rev-vdW-DF2": 6.18, "RPBE": 5.46}, "top_over_the_free_atom_eV": {"r²SCAN+rVV10": -5.21, "HSE06+rVV10": -5.18, "rev-vdW-DF2": -5.15, "RPBE": -4.72}, "deepest_minimum_over_the_solid_metal_eV": {"r²SCAN+rVV10": -2.21}, "top_over_the_solid_metal_eV": {"r²SCAN+rVV10": -0.87}, "deepest_minimum_over_an_adatom_on_the_perfect_sheet_eV": {"r²SCAN+rVV10": -0.64, "HSE06+rVV10": -0.76, "rev-vdW-DF2": -0.16, "RPBE": -0.23}, "top_over_an_adatom_on_the_perfect_sheet_eV": {"r²SCAN+rVV10": 0.7, "HSE06+rVV10": 0.67, "rev-vdW-DF2": 0.87, "RPBE": 0.51}}, "landing_from_above": {"height_A": 1.81, "nearest_neighbours_A": {"S": [2.53, 2.53], "Sn": [2.99, 3.02, 3.02]}, "guest_hirshfeld_moment_muB": 0.03, "guest_bader_charge_e": 1.76, "sheet_bonds_opened": ["S–Sn from 2.74 to 3.31 Å", "S–Sn from 2.44 to 3.12 Å", "S–Sn from 2.51 to 3.12 Å"], "sheet_bonds_made": ["S–Sn from 2.97 to 2.52 Å"], "largest_move_of_a_sheet_atom_A": 0.85, "cell_moment_muB": {"r²SCAN+rVV10": 1.0, "HSE06+rVV10": 1.0, "rev-vdW-DF2": 1.0, "RPBE": 1.0}, "highest_filled_and_lowest_empty_level_from_the_upper_vacuum_eV": {"r²SCAN+rVV10": [-5.44, -4.9], "HSE06+rVV10": [-5.66, -4.78]}}, "top_of_the_path": {"height_A": 1.77, "nearest_neighbours_A": {"S": [2.59, 2.62, 2.92], "Sn": [3.05, 3.13, 3.45]}, "guest_hirshfeld_moment_muB": 0.05, "guest_bader_charge_e": 1.86, "sheet_bonds_opened": ["S–Sn from 2.74 to 3.47 Å", "S–Sn from 2.63 to 4.35 Å", "S–Sn from 2.54 to 4.26 Å", "S–Sn from 2.54 to 3.46 Å"], "sheet_bonds_made": ["S–Sn from 2.97 to 2.52 Å"], "largest_move_of_a_sheet_atom_A": 1.95, "cell_moment_muB": {"r²SCAN+rVV10": 1.0, "HSE06+rVV10": 1.0, "rev-vdW-DF2": 1.0, "RPBE": 1.0}, "highest_filled_and_lowest_empty_level_from_the_upper_vacuum_eV": {"r²SCAN+rVV10": [-5.7, -4.95], "HSE06+rVV10": [-5.92, -4.8]}, "energy_of_bending_the_sheet_alone_eV": 4.5}, "lower_minimum_with_an_atom_of_the_sheet_out_of_its_place": {"under_the_deepest_that_counts_eV": 1.51, "height_A": -0.23, "from_the_axis_A": 2.91, "nearest_neighbours_A": {"S": [2.67, 2.68, 2.7, 2.76, 2.84], "Sn": [3.4, 3.41]}, "sheet_bonds_opened": ["S–Sn from 2.63 to 5.08 Å", "S–Sn from 2.54 to 5.18 Å"]}, "path": {"about": "From above to below, in r²SCAN+rVV10, without the finer mesh. Energies count from the landing from above, and the images' include the smearing's entropy.", "steps": [{"minimum_eV": 0.0, "height_A": 1.81, "nearest_neighbours_A": {"S": [2.53, 2.53], "Sn": [2.99, 3.02, 3.02]}}, {"hop": "climbed", "top_eV": 1.0, "images_height_A": [1.81, 1.69, 1.74, 2.16, 2.18, 2.35, 2.47], "images_eV": [0.0, 0.13, 0.37, 0.8, 1.0, 0.65, 0.33], "images_cell_moment_muB": [1.0, 1.0, 1.0, 1.0, 1.0, 1.0, 1.0]}, {"minimum_eV": 0.33, "height_A": 2.47, "nearest_neighbours_A": {"S": [2.54, 2.69, 2.77], "Sn": [2.93, 3.49]}}, {"hop": "climbed", "top_eV": 1.0, "images_height_A": [2.47, 2.38, 2.18, 2.17, 2.09, 1.87, 1.75], "images_eV": [0.33, 0.55, 1.0, 0.91, 0.75, 0.43, 0.31], "images_cell_moment_muB": [1.0, 1.0, 1.0, 1.0, 1.0, 1.0, 1.0]}, {"minimum_eV": 0.31, "height_A": 1.75, "nearest_neighbours_A": {"S": [2.64, 2.77, 2.86], "Sn": [2.98, 3.02, 3.46]}}, {"hop": "climbed", "images_height_A": [1.75, 1.81, 1.77, 1.83, 1.43, 0.45, 0.03, -0.13, -0.23], "images_eV": [0.31, 0.69, 1.16, 1.02, 1.06, -0.01, -1.28, -1.51, -1.51], "images_cell_moment_muB": [1.0, 1.0, 1.0, 1.0, 1.0, 1.0, 1.0, 1.0, 1.0]}, {"minimum_eV": -1.51, "height_A": -0.23, "nearest_neighbours_A": {"S": [2.67, 2.68, 2.7, 2.76, 2.84], "Sn": [3.4, 3.41]}}, {"hop": "climbed", "top_eV": 1.1, "images_height_A": [-0.23, -0.5, -1.09, -1.17, -1.51, -2.01, -2.42, -2.47], "images_eV": [-1.51, -1.15, -0.35, 0.62, 1.1, 0.99, 0.47, 0.33], "images_cell_moment_muB": [1.0, 1.0, 1.0, 1.0, 1.0, 1.0, 1.0, 1.0]}, {"minimum_eV": 0.33, "height_A": -2.47, "nearest_neighbours_A": {"S": [2.54, 2.69, 2.77], "Sn": [2.93, 3.49]}}, {"hop": "a copy of another by symmetry", "top_eV": 1.0, "images_height_A": [-2.47, -2.35, -2.18, -2.16, -1.74, -1.69, -1.81], "images_eV": [0.33, 0.65, 1.0, 0.8, 0.37, 0.13, 0.0], "images_cell_moment_muB": [1.0, 1.0, 1.0, 1.0, 1.0, 1.0, 1.0]}, {"minimum_eV": 0.0, "height_A": -1.81, "nearest_neighbours_A": {"S": [2.53, 2.53], "Sn": [2.99, 3.02, 3.02]}}], "crosses_this_far_from_the_axis_A": 2.6, "higher_paths_tops_eV": [1.35, 1.37]}, "structures": {"about": "Cartesian positions in Å, from r²SCAN+rVV10, of the guest and of 24 of the sheet's atoms about its way.", "cell": [[14.62, 0.0, 0.0], [-7.31, 12.662, 0.0], [0.0, 0.0, 17.0]], "empty": ["Sn -0.93 1.43 -0.62", "Sn -2.73 4.71 -0.12", "S -0.83 3.43 1.08", "S -2.94 2.68 -1.66", "Sn 0.93 -1.43 0.62", "S 2.94 -2.68 1.66", "S 0.83 -3.43 -1.08", "Sn 2.96 1.70 -0.58", "S 4.48 0.63 1.28", "S 2.75 -0.53 -1.54", "Sn 0.91 4.70 -0.26", "S 2.71 3.53 1.17", "S 1.10 2.77 -1.89", "Sn 4.54 -1.55 -0.04", "S 4.83 2.78 -1.72", "S -4.83 -2.78 1.72", "Sn -4.54 1.55 0.04", "S -2.75 0.53 1.54", "S -4.48 -0.63 -1.28", "S -4.50 3.69 1.45", "Sn -0.91 -4.70 0.26", "Sn -2.96 -1.70 0.58", "S -1.10 -2.77 1.89", "S -2.71 -3.53 -1.17"], "landing_from_above": ["Y -0.82 -0.47 1.86", "Sn -0.85 1.75 -0.19", "Sn -2.75 4.78 0.02", "S -0.86 3.73 1.41", "S -2.82 2.63 -1.42", "Sn 1.09 -1.60 -0.19", "S 2.80 -2.61 1.41", "S 0.87 -3.75 -1.42", "Sn 2.75 1.59 -0.21", "S 4.54 0.49 1.39", "S 2.84 -0.61 -1.69", "Sn 0.94 4.79 -0.09", "S 2.70 3.69 1.39", "S 0.90 2.77 -1.69", "Sn 4.62 -1.59 -0.09", "S 4.60 2.66 -1.53", "S -4.55 -2.63 1.41", "Sn -4.58 1.58 0.19", "S -3.07 0.67 2.00", "S -4.59 -0.43 -1.43", "S -4.57 3.76 1.53", "Sn -0.92 -4.75 0.19", "Sn -2.78 -1.60 -0.11", "S -0.95 -3.00 2.00", "S -2.67 -3.76 -1.43"], "top_of_the_path": ["Y -0.31 0.49 1.58", "Sn -0.80 1.73 -1.16", "Sn -2.76 4.72 -0.23", "S -0.81 3.30 0.99", "S -2.98 2.75 -1.84", "Sn 1.03 -1.63 -0.29", "S 2.75 -2.68 1.31", "S 0.86 -3.79 -1.54", "Sn 2.55 1.47 -0.08", "S 4.53 0.44 1.37", "S 2.84 -0.67 -1.75", "Sn 1.00 4.76 -0.24", "S 2.66 3.75 1.39", "S 1.08 3.02 -2.08", "Sn 4.58 -1.61 -0.17", "S 4.44 2.58 -1.45", "S -5.06 -2.85 1.91", "Sn -4.66 1.50 -0.18", "S -2.89 0.66 1.68", "S -4.52 -0.60 -1.37", "S -4.51 3.63 1.27", "Sn -0.93 -4.93 -0.05", "Sn -2.91 -1.66 2.53", "S -0.50 -1.81 2.82", "S -2.53 -3.20 -0.54"]}, "run_times": ["relaxation with r²SCAN+rVV10 in our DFT code (3 atoms): 7 s on 8 vCPUs (AMD EPYC).", "starting structures, relaxed by the learned potential PET-MAD-S 1.6 (46 atoms): 40 s on 4 vCPUs (AMD EPYC).", "r²SCAN+rVV10 relaxations in our DFT code, with searches for lower electronic states, 33 runs (46 to 47 atoms): 23 to 1,394 s each on 16 vCPUs (AMD EPYC, Intel Xeon, Intel Xeon Platinum 8259CL).", "a search for resting places and paths, by the learned potential PET-MAD-S 1.6 (47 atoms): 920 s on 8 vCPUs (AMD EPYC).", "r²SCAN+rVV10 climbing elastic band in our DFT code, with a search for lower electronic states at its top, 12 runs (47 atoms): 318 to 1,839 s each on 16 vCPUs (AMD EPYC, Intel Xeon).", "single points in our DFT code, with searches for lower electronic states, by r²SCAN+rVV10, rev-vdW-DF2, RPBE, 5 runs (1 to 47 atoms): 49 to 306 s each on 16 vCPUs (AMD EPYC, Intel Xeon).", "HSE06+rVV10 single point in our DFT code, started from r²SCAN+rVV10's, with searches for lower electronic states, 2 runs (47 atoms): 23 to 29 s each on one H100.", "single points in our DFT code, with searches for lower electronic states, by r²SCAN+rVV10 (46 atoms): 302 s on 16 vCPUs (AMD EPYC 9755).", "HSE06+rVV10 single point in our DFT code, started from r²SCAN+rVV10's, with searches for lower electronic states, 2 runs (1 to 46 atoms): 14 to 21 s each on one H200.", "r²SCAN+rVV10 relaxation of the solid metal in our DFT code (2 atoms): 35 s on 8 vCPUs (AMD EPYC)."]}